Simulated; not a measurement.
{"series": "Wurtzites with 1 Hf on cation sites and 1 C on anion sites, in a cell of 48 formula units, stress-free", "what_changes": "the host", "about": "These values are gathered from the members' own records, and the series may have further members that aren't given here. A pair of members is compared in the methods that have both. The methods disagree on it if two put it in opposite orders, each by more than any stated margin, and it's otherwise too close to tell if one is within that margin. Signs are counted likewise. A percentage is null where the mean size is within the margin. Agreement between methods doesn't show that they're right.", "quantities": [{"quantity": "the rock salt phase's energy over the wurtzite phase's, in meV per formula unit", "methods_and_checks": ["DFT, from structures that the learned potential PET-MAD proposed. Each semilocal functional has its own relaxations, and any other method is a single point on those of r²SCAN+rVV10. Rock salt's cations are always quasi-random. The nearest checks against measurements follow, for r²SCAN+rVV10. The dopant's share past which rock salt is lower than wurtzite, against where it first appears in films: 33% off on 4 values (mark 25%). This missed our marks. It's 49% against 35 to 40% in AlScN, 37% against 58% in ZnMgO, and 19% against 30% in AlCrN."], "members": [{"member": "AlN", "r²SCAN+rVV10": 303.6, "r²SCAN": 345.1, "PBEsol": 210.0, "LDA": 196.6, "HSE06": 294.1}, {"member": "Al0.75Sc0.25N", "r²SCAN+rVV10": 152.1, "r²SCAN": 196.8, "PBEsol": 69.5, "LDA": 49.2, "HSE06": 155.6}, {"member": "Al0.67Sc0.33N", "r²SCAN+rVV10": 96.7, "r²SCAN": 141.9, "PBEsol": 23.3, "LDA": 1.5, "HSE06": 105.0}], "agreement": {"margin": 2.0, "all methods": {"on_each_member's_sign": {"agree": 2, "disagree": 0, "too_close_to_tell": 1}, "on_each_pair's_order": {"agree": 3, "disagree": 0}}, "r²SCAN against r²SCAN+rVV10": {"on_each_member's_sign": {"agree": 3, "disagree": 0}, "on_each_pair's_order": {"agree": 3, "disagree": 0}, "mean_difference": 43.8, "mean_absolute_difference_as_percent_of_the_mean_size": 23.8, "mean_absolute_difference_in_changes_between_members_as_percent_of_their_mean_size": 1.8}, "PBEsol against r²SCAN+rVV10": {"on_each_member's_sign": {"agree": 3, "disagree": 0}, "on_each_pair's_order": {"agree": 3, "disagree": 0}, "mean_difference": -83.2, "mean_absolute_difference_as_percent_of_the_mean_size": 45.2, "mean_absolute_difference_in_changes_between_members_as_percent_of_their_mean_size": 9.8}, "LDA against r²SCAN+rVV10": {"on_each_member's_sign": {"agree": 2, "disagree": 0, "too_close_to_tell": 1}, "on_each_pair's_order": {"agree": 3, "disagree": 0}, "mean_difference": -102.0, "mean_absolute_difference_as_percent_of_the_mean_size": 55.2, "mean_absolute_difference_in_changes_between_members_as_percent_of_their_mean_size": 5.7}, "HSE06 against r²SCAN+rVV10": {"on_each_member's_sign": {"agree": 3, "disagree": 0}, "on_each_pair's_order": {"agree": 3, "disagree": 0}, "mean_difference": 0.767, "mean_absolute_difference_as_percent_of_the_mean_size": 3.9, "mean_absolute_difference_in_changes_between_members_as_percent_of_their_mean_size": 8.6}}}, {"quantity": "the wurtzite phase's gap, in eV", "methods_and_checks": ["DFT, from structures that the learned potential PET-MAD proposed. Each semilocal functional has its own relaxations, and any other method is a single point on those of r²SCAN+rVV10. The gap counts a defect's level. The nearest checks against measurements follow. The HSE06 gap, against AlScN, AlBN, AlYN and ZnMgO films: 12% off on 13 values (mark 10%); the changes are 39% off; 7 of 8 go the right way. This missed our marks."], "members": [{"member": "AlN", "r²SCAN+rVV10": 4.32, "r²SCAN": 4.34, "PBEsol": 3.74, "LDA": 3.79, "HSE06": 5.1}, {"member": "Al0.75Sc0.25N", "r²SCAN+rVV10": 3.13, "r²SCAN": 3.15, "PBEsol": 2.72, "LDA": 2.68, "HSE06": 3.92}, {"member": "Al0.67Sc0.33N", "r²SCAN+rVV10": 3.07, "r²SCAN": 3.08, "PBEsol": 2.68, "LDA": 2.61, "HSE06": 3.84}], "agreement": {"margin": 0.03, "all methods": {"on_each_member's_sign": {"agree": 3, "disagree": 0}, "on_each_pair's_order": {"agree": 3, "disagree": 0}}, "r²SCAN against r²SCAN+rVV10": {"on_each_member's_sign": {"agree": 3, "disagree": 0}, "on_each_pair's_order": {"agree": 3, "disagree": 0}, "mean_difference": 0.0167, "mean_absolute_difference_as_percent_of_the_mean_size": 0.5, "mean_absolute_difference_in_changes_between_members_as_percent_of_their_mean_size": 0.8}, "PBEsol against r²SCAN+rVV10": {"on_each_member's_sign": {"agree": 3, "disagree": 0}, "on_each_pair's_order": {"agree": 3, "disagree": 0}, "mean_difference": -0.46, "mean_absolute_difference_as_percent_of_the_mean_size": 13.1, "mean_absolute_difference_in_changes_between_members_as_percent_of_their_mean_size": 15.2}, "LDA against r²SCAN+rVV10": {"on_each_member's_sign": {"agree": 3, "disagree": 0}, "on_each_pair's_order": {"agree": 3, "disagree": 0}, "mean_difference": -0.48, "mean_absolute_difference_as_percent_of_the_mean_size": 13.7, "mean_absolute_difference_in_changes_between_members_as_percent_of_their_mean_size": 6.4}, "HSE06 against r²SCAN+rVV10": {"on_each_member's_sign": {"agree": 3, "disagree": 0}, "on_each_pair's_order": {"agree": 3, "disagree": 0}, "mean_difference": 0.78, "mean_absolute_difference_as_percent_of_the_mean_size": 22.2, "mean_absolute_difference_in_changes_between_members_as_percent_of_their_mean_size": 1.6}}}, {"quantity": "the barrier to uniform reversal by the layered hexagonal structure, in meV per formula unit", "methods_and_checks": ["DFT, from structures that the learned potential PET-MAD proposed. Each semilocal functional has its own relaxations, and any other method is a single point on those of r²SCAN+rVV10. A barrier is its top over the starting state, so it leaves out the larger climb from any lower structure on the way. Barriers have no measured values. The nearest checks against measurements follow, for r²SCAN+rVV10. The steepest slope of a uniform reversal's energy against its polarisation, in stress-free cells, against alloy films' coercive fields: 4.0 times as large on 9 values (mark 50%). This missed our marks. In clamped AlScN it's 6 times. Films switch by nuclei and moving walls. That slope's relative changes, against those of coercive fields: the changes are 39% off; 12 of 14 go the right way. This met our marks."], "members": [{"member": "AlN", "r²SCAN+rVV10": 216.0, "r²SCAN": 224.5, "PBEsol": 183.7, "LDA": 183.1, "HSE06": 213.6}, {"member": "Al0.75Sc0.25N", "r²SCAN+rVV10": 109.9, "r²SCAN": 119.1, "PBEsol": 77.9, "LDA": 72.8, "HSE06": 107.4}, {"member": "Al0.67Sc0.33N", "r²SCAN+rVV10": 79.4, "r²SCAN": 88.7, "PBEsol": 49.6, "LDA": 43.4, "HSE06": 78.2}], "agreement": {"margin": 2.0, "all methods": {"on_each_member's_sign": {"agree": 3, "disagree": 0}, "on_each_pair's_order": {"agree": 3, "disagree": 0}}, "r²SCAN against r²SCAN+rVV10": {"on_each_member's_sign": {"agree": 3, "disagree": 0}, "on_each_pair's_order": {"agree": 3, "disagree": 0}, "mean_difference": 9.0, "mean_absolute_difference_as_percent_of_the_mean_size": 6.7, "mean_absolute_difference_in_changes_between_members_as_percent_of_their_mean_size": 0.6}, "PBEsol against r²SCAN+rVV10": {"on_each_member's_sign": {"agree": 3, "disagree": 0}, "on_each_pair's_order": {"agree": 3, "disagree": 0}, "mean_difference": -31.4, "mean_absolute_difference_as_percent_of_the_mean_size": 23.2, "mean_absolute_difference_in_changes_between_members_as_percent_of_their_mean_size": 1.8}, "LDA against r²SCAN+rVV10": {"on_each_member's_sign": {"agree": 3, "disagree": 0}, "on_each_pair's_order": {"agree": 3, "disagree": 0}, "mean_difference": -35.3, "mean_absolute_difference_as_percent_of_the_mean_size": 26.2, "mean_absolute_difference_in_changes_between_members_as_percent_of_their_mean_size": 3.1}, "HSE06 against r²SCAN+rVV10": {"on_each_member's_sign": {"agree": 3, "disagree": 0}, "on_each_pair's_order": {"agree": 3, "disagree": 0}, "mean_difference": -2.03, "mean_absolute_difference_as_percent_of_the_mean_size": 1.5, "mean_absolute_difference_in_changes_between_members_as_percent_of_their_mean_size": 1.0}}}, {"quantity": "the barrier on the lowest free path found, in meV per formula unit", "methods_and_checks": ["DFT, from structures that the learned potential PET-MAD proposed. Each semilocal functional has its own relaxations, and any other method is a single point on those of r²SCAN+rVV10. A barrier is its top over the starting state, so it leaves out the larger climb from any lower structure on the way. On a free path the rows of atoms needn't reverse in step, so its barrier depends on the cell's size. The main method is r²SCAN+rVV10. The other methods have only the saddle that is highest in the main one. Barriers have no measured values. The nearest checks against measurements follow, for r²SCAN+rVV10. The steepest slope of a uniform reversal's energy against its polarisation, in stress-free cells, against alloy films' coercive fields: 4.0 times as large on 9 values (mark 50%). This missed our marks. In clamped AlScN it's 6 times. Films switch by nuclei and moving walls. That slope's relative changes, against those of coercive fields: the changes are 39% off; 12 of 14 go the right way. This met our marks."], "members": [{"member": "AlN", "r²SCAN+rVV10": 85.6, "r²SCAN": 82.4, "PBEsol": 83.6, "LDA": 86.7, "HSE06": 82.8}, {"member": "Al0.75Sc0.25N", "r²SCAN+rVV10": 68.9, "r²SCAN": 67.0, "PBEsol": 64.6, "LDA": 66.5, "HSE06": 65.0}, {"member": "Al0.67Sc0.33N", "note": "Its own record lists a doubt. In PBEsol and LDA no saddle was found near the free path's top, so it has no value there.", "r²SCAN+rVV10": 65.3, "r²SCAN": 64.7, "HSE06": 62.6}], "agreement": {"margin": 2.0, "all methods": {"on_each_member's_sign": {"agree": 3, "disagree": 0}, "on_each_pair's_order": {"agree": 3, "disagree": 0}}, "r²SCAN against r²SCAN+rVV10": {"on_each_member's_sign": {"agree": 3, "disagree": 0}, "on_each_pair's_order": {"agree": 3, "disagree": 0}, "mean_difference": -1.9, "mean_absolute_difference_as_percent_of_the_mean_size": 2.6, "mean_absolute_difference_in_changes_between_members_as_percent_of_their_mean_size": 12.8}, "HSE06 against r²SCAN+rVV10": {"on_each_member's_sign": {"agree": 3, "disagree": 0}, "on_each_pair's_order": {"agree": 3, "disagree": 0}, "mean_difference": -3.13, "mean_absolute_difference_as_percent_of_the_mean_size": 4.3, "mean_absolute_difference_in_changes_between_members_as_percent_of_their_mean_size": 5.9}, "PBEsol against r²SCAN+rVV10": {"on_each_member's_sign": {"agree": 2, "disagree": 0}, "on_each_pair's_order": {"agree": 1, "disagree": 0}, "mean_difference": -3.15, "mean_absolute_difference_as_percent_of_the_mean_size": 4.1, "mean_absolute_difference_in_changes_between_members_as_percent_of_their_mean_size": 13.8}, "LDA against r²SCAN+rVV10": {"on_each_member's_sign": {"agree": 2, "disagree": 0}, "on_each_pair's_order": {"agree": 1, "disagree": 0}, "mean_difference": -0.65, "mean_absolute_difference_as_percent_of_the_mean_size": 2.3, "mean_absolute_difference_in_changes_between_members_as_percent_of_their_mean_size": 21.0}}}, {"quantity": "the polarisation that reverses by the layered hexagonal structure, in μC/cm²", "methods_and_checks": ["DFT, from structures that the learned potential PET-MAD proposed. Each semilocal functional has its own relaxations, and any other method is a single point on those of r²SCAN+rVV10. The nearest checks against measurements follow, for r²SCAN+rVV10. The polarisation, against the remanent one of AlScN, AlBN, AlYN, AlGdN, GaScN and ZnMgO films: 7% off on 15 values (mark 10%); the changes are 37% off; 6 of 6 go the right way. This met our marks."], "members": [{"member": "AlN", "r²SCAN+rVV10": 132.3, "r²SCAN": 132.1, "PBEsol": 131.1, "LDA": 133.2}, {"member": "Al0.75Sc0.25N", "r²SCAN+rVV10": 113.9, "r²SCAN": 114.4, "PBEsol": 112.3, "LDA": 113.1}, {"member": "Al0.67Sc0.33N", "r²SCAN+rVV10": 104.9, "r²SCAN": 106.2, "PBEsol": 102.0, "LDA": 101.6}], "agreement": {"margin": 0.3, "all methods": {"on_each_member's_sign": {"agree": 3, "disagree": 0}, "on_each_pair's_order": {"agree": 3, "disagree": 0}}, "r²SCAN against r²SCAN+rVV10": {"on_each_member's_sign": {"agree": 3, "disagree": 0}, "on_each_pair's_order": {"agree": 3, "disagree": 0}, "mean_difference": 0.533, "mean_absolute_difference_as_percent_of_the_mean_size": 0.6, "mean_absolute_difference_in_changes_between_members_as_percent_of_their_mean_size": 5.5}, "PBEsol against r²SCAN+rVV10": {"on_each_member's_sign": {"agree": 3, "disagree": 0}, "on_each_pair's_order": {"agree": 3, "disagree": 0}, "mean_difference": -1.9, "mean_absolute_difference_as_percent_of_the_mean_size": 1.6, "mean_absolute_difference_in_changes_between_members_as_percent_of_their_mean_size": 6.2}, "LDA against r²SCAN+rVV10": {"on_each_member's_sign": {"agree": 3, "disagree": 0}, "on_each_pair's_order": {"agree": 3, "disagree": 0}, "mean_difference": -1.07, "mean_absolute_difference_as_percent_of_the_mean_size": 1.4, "mean_absolute_difference_in_changes_between_members_as_percent_of_their_mean_size": 15.3}}}]}